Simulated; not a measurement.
{"formula": "Hf3B3C", "space_group": "Cmcm", "property": "plasma frequency and Fermi velocity", "method": {"name": "r²SCAN", "program": "The DFT code and BoltzTraP2 26.3.1", "known_error": "In our tests on 28 metals, its plasma frequencies missed the measured ones by 13% in the median and were mostly too high, most of all in the magnets Fe and FeSn, at 1.7 and 2.6 times the measured."}, "notes": ["BoltzTraP2 interpolated the bands from 584 irreducible k-points. The sums over the Fermi surface are at 300 K, without spin–orbit coupling. The plasma frequency is Drude's, unscreened. All electrons are taken to have one mean free path λ, which isn't calculated. Correlations that make electrons heavier are left out."], "structure": {"cell": {"a": 3.414, "b": 29.718, "c": 3.191}, "sites": [["Hf", "4c", 0, 0.046, 0.25], ["Hf", "4c", 0, 0.7131, 0.25], ["Hf", "4c", 0, 0.8632, 0.25], ["B", "4c", 0, 0.4233, 0.25], ["B", "4c", 0, 0.4846, 0.25], ["B", "4c", 0, 0.6082, 0.25], ["C", "4c", 0, 0.7887, 0.25]], "relaxed_in": "r²SCAN", "starting_structure": "a calculated one from the Open Quantum Materials Database"}, "values": {"plasma_frequency_eV": 3.41, "rms_fermi_velocity_1e5_m_per_s": 4.51, "resistivity_times_mean_free_path_1e-16_ohm_m2": 20.7, "lowest_plasma_frequency_eV": 2.37, "highest_plasma_frequency_eV": 4.14, "resistivity_times_mean_free_path_along_best_axis_1e-16_ohm_m2": 15.4, "resistivity_times_mean_free_path_along_worst_axis_1e-16_ohm_m2": 34.0}, "ground_state": {"method": "r²SCAN", "program": "dft", "energy_above_hull_meV_per_atom": 38, "magnetic_order": "none"}, "notes_on_the_results": {"notes": ["The plasma frequency is 4.14 eV along c, 3.49 along a and 2.37 along b, with a root mean square of 3.41. On their own k-mesh, these sums have 0.25 states per eV and atom at the Fermi level.", "The resistivity times λ is 15.4 × 10⁻¹⁶ Ω m² along c, 19.6 along a and 34.0 along b, with a harmonic mean of 20.7."]}, "run_times": {"this_property": ["r²SCAN single point with band energies, 5 runs (14 atoms, 288 k-points): from 10 s (bands at 96 k-points) to 28 s (bands at 584 k-points) on 16 vCPUs (AMD EPYC), summing to 96 s.", "BoltzTraP2, band interpolation and Boltzmann transport, 3 runs (14 atoms, 4 bands): from 3 s (96 irreducible k-points) to 4 s (584 irreducible k-points) on 4 vCPUs (Intel Xeon), summing to 10 s.", "Together these used 26 vCPU-minutes."]}}